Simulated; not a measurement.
{"formula": "HfZrFeRu", "space_group": "F-43m", "property": "orbital make-up of the electronic states", "method": {"name": "r²SCAN, with Löwdin's projections of the states", "program": "our DFT code", "known_error": "In our tests on 61 crystals, our DFT code and VASP agreed within 0.05 eV on a centre and 1 point on a share nine times in ten, but another choice of orbitals often changes a share by 10 to 60% of itself, and typically moves a centre by 0.1 eV, or by 0.3 for an early metal's d and 0.7 for a metal's p."}, "notes": ["Our DFT code projects the states on free atoms' orbitals, made orthogonal by Löwdin's method, and our own script averages over energy, so counts and shares are approximate.", "A shell's centre is the mean energy of the middle 80% of its filled states, over all its element's atoms, and its marks are the means around their 10% and 90% points. Its count includes its share of the bonds, so a formally empty shell has one too.", "Energies are from the Fermi level, and states are counted down to −12 eV, or −17 for Hf 5d and Zr 4d. A shell may have gaps between its marks, so its centre is a mean and needn't be a level. Weight in a distant band can pull a mark far out, and the centre too.", "Densities of states are of both spins, and are converged to about 5%, except beside narrow peaks and in dips. Those at the Fermi level are averaged over about 0.1 eV, so beside a steep edge they take in its tail.", "The rest of the states lies in shells that aren't named, such as most elements' outer s, or in no orbital, as between the atoms. Most metals' empty p shells aren't projected on, so their neighbours' counts and shares take in part of that weight.", "These states are calculated without spin–orbit coupling, which would split Hf 5d.", "The remaining notes are on the crystal's structure and ground state.", "r²SCAN puts the magnetic metals Cr, Fe and Co too low in energy beside many of their compounds, so one that has been made can seem unstable, most of all where that element is among its competing phases.", "r²SCAN can give a metal moments that are too large, or that the real one lacks, and can choose the wrong order."], "caution": "The crystal's structure or ground state is in some doubt; see the notes after the results.", "structure": {"cell": {"a": 6.418}, "sites": [["Hf", "4a", 0, 0, 0], ["Zr", "4b", 0.5, 0.5, 0.5], ["Fe", "4c", 0.25, 0.25, 0.25], ["Ru", "4d", 0.75, 0.75, 0.75]], "relaxed_in": "r²SCAN", "starting_structure": "a calculated one from the Alexandria database"}, "values": {"filled_shells": {"Hf 5d": {"electrons_per_atom": 3.0, "centre_eV": -2.49, "lower_mark_eV": -4.1, "upper_mark_eV": -0.9}, "Zr 4d": {"electrons_per_atom": 3.0, "centre_eV": -2.53, "lower_mark_eV": -4.3, "upper_mark_eV": -0.9}, "Fe 3d": {"electrons_per_atom": 6.9, "centre_eV": -1.5, "lower_mark_eV": -3.1, "upper_mark_eV": -0.6}, "Ru 4d": {"electrons_per_atom": 7.4, "centre_eV": -2.76, "lower_mark_eV": -4.0, "upper_mark_eV": -1.3}}, "states_at_the_fermi_level_per_eV_per_atom": 0.36, "mean_states_per_eV_per_atom_in_ranges_from_the_fermi_level": {"−1.5 to 0 eV": 1.18, "−0.3 to 0 eV": 0.28, "0 to 0.3 eV": 0.43, "0 to 1.5 eV": 0.67}, "shares_at_the_fermi_level_percent": {"Fe 3d": 26, "Zr 4d": 21, "Hf 5d": 18, "Ru 4d": 15, "the rest": 20}, "states_at_the_fermi_level_per_eV_per_atom_of_its_element": {"Hf 5d": 0.26, "Zr 4d": 0.3, "Fe 3d": 0.38, "Ru 4d": 0.22}}, "ground_state": {"method": "r²SCAN", "program": "our DFT code", "energy_above_hull_meV_per_atom": 93, "magnetic_order": "antiferromagnetic"}, "notes_on_the_results": {"notes": ["Within 1.5 eV of the Fermi level the density of states, per eV and atom and averaged over about 0.1 eV, is highest (2.00) at the lower end of that range. Within 1.5 eV of the Fermi level it is lowest (0.27) at −0.20 eV.", "The remaining notes are on the crystal's structure and ground state.", "In its magnetic order, a distortion strains the crystal by up to 0.3%, which is averaged out in the structure that is given."]}, "run_times": {"this_property": ["Our DFT code, r²SCAN single point with density of states (8 atoms, 384 k-points, 2,475-point k-mesh for the density of states, spin-polarised): 1.7 min on 16 vCPUs (Intel Xeon)."]}}